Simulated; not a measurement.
{"formula": "C3H5N9O4", "space_group": "P2_1/m", "property": "orbital make-up of the electronic states", "method": {"name": "r²SCAN+rVV10, with Löwdin's projections of the states", "program": "our DFT code", "known_error": "In our tests on 61 crystals, our DFT code and VASP agreed within 0.05 eV on a centre and 1 point on a share nine times in ten, but another choice of orbitals often changes a share by 10 to 60% of itself, and typically moves a centre by 0.1 eV, or by 0.3 for an early metal's d and 0.7 for a metal's p."}, "notes": ["Our DFT code projects the states on free atoms' orbitals, made orthogonal by Löwdin's method, and our own script averages over energy, so counts and shares are approximate.", "A shell's centre is the mean energy of the middle 80% of its filled states, over all its element's atoms, and its marks are the means around their 10% and 90% points. Its count includes its share of the bonds, so a formally empty shell has one too.", "Energies are from the valence-band top, and states are counted down to −12 eV. A shell may have gaps between its marks, so its centre is a mean and needn't be a level. Weight in a distant band can pull a mark far out, and the centre too.", "The shares of the highest filled and the lowest empty state are means over any states that are degenerate with them. Those within 0.3 eV can differ, since a flatter band nearby can outweigh that state.", "The rest of the states lies in shells that aren't named, such as most elements' outer s, or in no orbital, as between the atoms."], "caution": "Some of these results are doubtful; see the notes after them.", "values": {"filled_shells": {"C 2p": {"electrons_per_atom": 1.8, "centre_eV": -6.68, "lower_mark_eV": -10.8, "upper_mark_eV": -2.2}, "H 1s": {"electrons_per_atom": 0.4, "centre_eV": -7.89, "lower_mark_eV": -9.9, "upper_mark_eV": -5.8}, "O 2p": {"electrons_per_atom": 4.6, "centre_eV": -3.61, "lower_mark_eV": -8.3, "upper_mark_eV": -1.1}, "N 2p": {"electrons_per_atom": 3.0, "centre_eV": -5.6, "lower_mark_eV": -9.9, "upper_mark_eV": -1.1}}, "shares_within_0.3_eV_of_the_valence_band_top_percent": {"N 2p": 77, "O 2p": 14, "C 2p": 8, "the rest": 1}, "shares_within_0.3_eV_of_the_conduction_band_bottom_percent": {"N 2p": 76, "O 2p": 20, "C 2p": 2, "the rest": 3}, "shares_of_the_highest_filled_state_percent": {"N 2p": 83, "O 2p": 10, "C 2p": 6, "the rest": 1}, "shares_of_the_lowest_empty_state_percent": {"N 2p": 78, "O 2p": 18, "C 2p": 2, "the rest": 3}}, "structure": {"cell": {"a": 7.206, "b": 5.819, "c": 9.674, "beta": 108.26}, "sites": [["C", "2e", 0.1518, 0.25, 0.2389], ["C", "2e", 0.1755, 0.25, 0.4708], ["C", "2e", 0.7651, 0.25, 0.1557], ["H", "2e", 0.4906, 0.25, 0.5282], ["H", "2e", 0.4889, 0.25, 0.1592], ["H", "2e", 0.5181, 0.25, -0.0171], ["H", "2e", 0.7739, 0.25, 0.7215], ["H", "2e", 0.8508, 0.25, 0.5884], ["O", "2e", 0.1636, 0.25, 0.8187], ["O", "2e", 0.412, 0.25, 0.7361], ["O", "2e", 0.7315, 0.25, 0.6163], ["O", "2e", 0.7808, 0.25, 0.922], ["N", "2e", 0.0463, 0.25, 0.3338], ["N", "2e", 0.0665, 0.25, 0.0937], ["N", "2e", 0.1045, 0.25, 0.5829], ["N", "2e", 0.2335, 0.25, 0.716], ["N", "2e", 0.3406, 0.25, 0.3082], ["N", "2e", 0.3522, 0.25, 0.4505], ["N", "2e", 0.5746, 0.25, 0.0932], ["N", "2e", 0.8492, 0.25, 0.2964], ["N", "2e", 0.8783, 0.25, 0.0523]], "relaxed_in": "r²SCAN+rVV10", "starting_structure": "a measured one from the Crystallography Open Database"}, "ground_state": {"method": "r²SCAN+rVV10", "program": "our DFT code", "energy_above_hull_meV_per_atom": 487, "magnetic_order": "none"}, "notes_on_the_results": {"notes": ["What a shell has below the lowest energy that is counted, as in the 2s bands of N, O and F, is left out, so its count can be short. That limit may run through a band here, so the marks and centres of C 2p may depend on it.", "The remaining notes are on the crystal's structure and ground state.", "Its volume ends 7% smaller than in the measured structure from which it began. The calculation leaves out thermal and zero-point expansion.", "In our tests on crystals of molecules, so narrow a gap in r²SCAN+rVV10 was typically 25 to 40% narrower than HSE06's, which may itself be too narrow."]}, "run_times": {"this_property": ["Our DFT code, r²SCAN+rVV10 single point with density of states (42 atoms, 60 k-points, 480-point k-mesh for the density of states): 59 s on 16 vCPUs (AMD EPYC)."]}}